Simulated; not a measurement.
{"formula": "Cs2ZnF4", "space_group": "I4/mmm", "property": "relaxed structure and formation energy", "method": {"name": "r²SCAN", "program": "dft", "known_error": "On oxides and halides in our tests, it missed measured formation enthalpies by 0.07 eV per atom and volumes by 1% on average. Its competing phases and elements may have used any of our builds. Put on one zero, their energies agreed within 0.13 meV per atom in nine of ten, but about one magnetic run in fifty ended in another state."}, "notes": ["A learned potential took the relaxation's first steps, and DFT finished it. No distortion of lower symmetry was looked for, except any that an order of spins or orbitals brings, so the crystal may be unstable against one.", "The hull is built from a list of measured and predicted phases of these elements, in the same method. Most of those were relaxed by a learned potential and then loosely by DFT, which in a few left the potential's cell as it was.", "A label such as F1 counts that element's sites, in the structure's order.", "The formation energy is relative to bcc Cs, hcp Zn and F₂ molecules.", "The gap of a halide in r²SCAN is typically 25 to 35% too narrow, by our tests."], "caution": "Some of these results are doubtful; see the notes after them.", "values": {"formation_energy_eV_per_atom": -2.839, "energy_above_hull_meV_per_atom": 0, "cohesive_energy_eV_per_atom": 3.75, "band_gap_eV": 5.41, "gap_is_direct": false, "least_direct_gap_eV": 6.47, "density_g_per_cm3": 5.12, "volume_Å3_per_atom": 18.85, "magnetic_order": "none", "dimensions_of_bonding": 3, "is_polar": false, "nearest_neighbours_Å": {"Zn–F": 1.97, "Cs–F": 3.02}, "neighbours": {"Cs": "9 F (8 at 3.02 and 1 at 3.14 Å)", "Zn": "6 F (2 at 1.97 and 4 at 2.13 Å) [ZnF₆ octahedron]", "F1": "2 Zn at 2.13 Å (180° apart) and 4 Cs at 3.02 Å", "F2": "1 Zn at 1.97 Å and 5 Cs (4 at 3.02 and 1 at 3.14 Å)"}, "shortest_distances_of_other_pairs_Å": {"Cs–Zn": 3.7}, "lowest_mixture_of_other_formulas": [{"formula": "Cs7Zn4F15", "space_group": "P2_1/c", "share_of_atoms": 0.929, "formation_energy_eV_per_atom": -2.836, "structure_is_by_analogy": true}, {"formula": "CsF", "space_group": "Fm-3m", "share_of_atoms": 0.071, "formation_energy_eV_per_atom": -2.856, "structure_is_from": "the Materials Project"}], "energy_above_that_mixture_meV_per_atom": -1}, "structure": {"cell": {"a": 4.265, "c": 14.504}, "sites": [["Cs", "4e", 0, 0, 0.3526], ["Zn", "2a", 0, 0, 0], ["F", "4c", 0, 0.5, 0], ["F", "4e", 0, 0, 0.1359]], "relaxed_in": "r²SCAN", "before_relaxation": {"source": "a calculated one, made by putting other elements into a structure from the Materials Project or the Crystallography Open Database and relaxing it with the learned potential PET-OMat", "space_group": "I4/mmm", "cell": {"a": 4.376, "c": 14.567}, "sites": [["Cs", "4e", 0, 0, 0.354], ["Zn", "2a", 0, 0, 0], ["F", "4c", 0, 0.5, 0], ["F", "4e", 0, 0, 0.1372]]}}, "notes_on_the_results": {"notes": ["Through its 6 F, Zn shares corners with 4 Zn (Zn–F–Zn 180°). That count leaves out Cs.", "Learned potentials relaxed some other structures of this formula and put them higher, and DFT didn't calculate them, so one may still be lower. The nearest is in space group Pnma, and is estimated to lie about 35 meV per atom higher.", "The relaxed crystal is itself among the listed phases, one built by analogy with a form of Cs₂HgF₄.", "No moments survive from a start with parallel spins.", "The band gap is indirect, from the zone-boundary point k = (0.5, 0.5, 0) to Γ. The least direct gap lies at Γ. Here k is in the reciprocal axes of the conventional cell."]}, "run_times": {"relaxation_and_ground_state": ["The learned potential PET-MAD, first guess at the structure, which DFT may not use (7 atoms): 10 s on 4 vCPUs (Intel Xeon).", "r²SCAN single point, 2 runs (7 atoms): 4 s (64 k-points, spin-polarised) and 5 s (288 k-points) on 4 vCPUs (AMD EPYC).", "r²SCAN relaxation (7 atoms, 64 k-points, 5 steps): 4 s on 4 vCPUs (AMD EPYC).", "r²SCAN single point with band energies, 2 runs (7 atoms, 64 k-points): 3 s (bands at 18 k-points) and 4 s (bands at 54 k-points) on 4 vCPUs (AMD EPYC).", "Together these used 2.0 vCPU-minutes."]}}